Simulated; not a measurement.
{"formula": "AgP3O9", "space_group": "C222_1", "property": "orbital make-up of the electronic states", "method": {"name": "r²SCAN, with Löwdin's projections of the states", "program": "our DFT code", "known_error": "In our tests on 61 crystals, our DFT code and VASP agreed within 0.05 eV on a centre and 1 point on a share nine times in ten, but another choice of orbitals often changes a share by 10 to 60% of itself, and typically moves a centre by 0.1 eV, or by 0.3 for an early metal's d and 0.7 for a metal's p."}, "notes": ["Our DFT code projects the states on free atoms' orbitals, made orthogonal by Löwdin's method, and our own script averages over energy, so counts and shares are approximate.", "A shell's centre is the mean energy of the middle 80% of its filled states, over all its element's atoms, and its marks are the means around their 10% and 90% points. Its count includes its share of the bonds, so a formally empty shell has one too.", "Energies are from the valence-band top, and states are counted down to −12 eV. A shell may have gaps between its marks, so its centre is a mean and needn't be a level. Weight in a distant band can pull a mark far out, and the centre too.", "The shares of the highest filled and the lowest empty state are means over any states that are degenerate with them. Those within 0.3 eV can differ, since a flatter band nearby can outweigh that state.", "The rest of the states lies in shells that aren't named, such as most elements' outer s, or in no orbital, as between the atoms. Most metals' empty p shells aren't projected on, so their neighbours' counts and shares take in part of that weight.", "The remaining notes are on the crystal's structure and ground state.", "r²SCAN can choose the wrong magnetic order, or give one to a crystal that really has none."], "caution": "Some of these results are doubtful; see the notes after them.", "values": {"filled_shells": {"Ag 4d": {"electrons_per_atom": 9.1, "centre_eV": -3.15, "lower_mark_eV": -5.7, "upper_mark_eV": -1.0}, "P 3p": {"electrons_per_atom": 1.1, "centre_eV": -5.88, "lower_mark_eV": -10.4, "upper_mark_eV": -1.7}, "O 2p": {"electrons_per_atom": 5.0, "centre_eV": -3.1, "lower_mark_eV": -7.6, "upper_mark_eV": -0.7}}, "shares_within_0.3_eV_of_the_valence_band_top_percent": {"O 2p": 77, "Ag 4d": 19, "P 3p": 1, "the rest": 3}, "shares_within_0.3_eV_of_the_conduction_band_bottom_percent": {"O 2p": 55, "Ag 4d": 39, "P 3p": 1, "the rest": 5}, "shares_of_the_highest_filled_state_percent": {"O 2p": 76, "Ag 4d": 20, "P 3p": 1, "the rest": 3}, "shares_of_the_lowest_empty_state_percent": {"O 2p": 53, "Ag 4d": 39, "P 3p": 2, "the rest": 6}}, "structure": {"cell": {"a": 9.382, "b": 9.817, "c": 6.907}, "sites": [["Ag", "4a", 0.2106, 0, 0], ["P", "4a", 0.7165, 0, 0], ["P", "8c", 0.0067, 0.2907, 0.4634], ["O", "4b", 0, 0.3503, 0.25], ["O", "8c", 0.0323, 0.1447, 0.0232], ["O", "8c", 0.1094, 0.3822, 0.9345], ["O", "8c", 0.1527, 0.325, 0.5403], ["O", "8c", 0.2023, 0.034, 0.6802]], "relaxed_in": "r²SCAN", "starting_structure": "a calculated one from the Alexandria database"}, "ground_state": {"method": "r²SCAN", "program": "our DFT code", "energy_above_hull_meV_per_atom": 70, "magnetic_order": "antiferromagnetic"}, "notes_on_the_results": {"notes": ["What a shell has below the lowest energy that is counted, as in the 2s bands of N, O and F, is left out, so its count can be short. That limit may run through a band here, so the marks and centres of P 3p may depend on it.", "The remaining notes are on the crystal's structure and ground state.", "Without a U, the gap in r²SCAN of a compound with moments on an open d shell can be several times too narrow."]}, "run_times": {"this_property": ["Our DFT code, r²SCAN single point with density of states (52 atoms, 4×4×4 k-mesh, 7×7×7 k-mesh for the density of states, spin-polarised): 6.7 min on 16 vCPUs (AMD EPYC)."]}}